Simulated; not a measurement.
{"formula": "MgCo2Si", "space_group": "P4/mmm", "property": "surface energy and work function", "of": {"face": "(0 0 1)", "termination": "half a plane of Mg, with Co at 1.75 Å beneath it as cut"}, "method": {"name": "r²SCAN on a slab", "program": "dft", "known_error": "In our r²SCAN tests on four faces of Fe and Ni, work functions were 0.25 to 1.0 eV too low, and Fe's mean surface energy matched measurement; other magnets' are untested."}, "notes": ["The slab was started in the crystal's magnetic order, and no other was tried at the face.", "The surface stress is rough: in our test on one face of a metal, it went from 0.8 to 1.9 N/m with the mesh and the thickness.", "The moments are sizes, for each element's outermost atoms, however deep those lie. Each is within a sphere whose radius is about 0.4 of its atom's shortest bond, so a change in that bond at the face changes the value by that alone.", "The cut leaves half of one plane on each side, and a face that ends in a whole plane can have very different values.", "The cut breaks 51.7 Mg–Co (2.63 Å) and 25.8 Mg–Mg (2.78 Å) bonds per nm², for the two new faces together.", "The slab is bare and stoichiometric. A learned potential (PET-OMat) chose its cut and starting positions, from which r²SCAN relaxed it. A reconstruction may have been missed, and no other thickness was tried.", "The remaining notes are on the crystal's structure and ground state.", "r²SCAN puts the magnetic metals Cr, Fe and Co too low in energy beside many of their compounds, so one that has been made can seem unstable, most of all where that element is among its competing phases.", "r²SCAN can give a metal moments that are too large, or that the real one lacks, and can choose the wrong order."], "values": {"surface_energy_J_per_m2": 1.88, "work_function_eV": 3.19, "tensile_surface_stress_averaged_over_directions_N_per_m": 4.1, "outer_atoms_move_out_from_slab_middle_A": {"Mg": -0.05}, "moment_within_spheres_of_topmost_atoms_μB": {"Co": 0.6}, "their_moment_within_spheres_in_the_crystal_μB": {"Co": 0.65}}, "structure": {"cell": {"a": 2.782, "c": 6.083}, "sites": [["Mg", "1a", 0, 0, 0], ["Co", "2h", 0.5, 0.5, 0.288], ["Si", "1b", 0, 0, 0.5]], "relaxed_in": "r²SCAN", "starting_structure": "a calculated one from the Alexandria database", "slab": {"atoms": 16, "thickness_A": 12.2, "surface_cell": {"a": 3.93, "b": 3.93, "gamma": 90.0}}}, "ground_state": {"method": "r²SCAN", "program": "dft", "energy_above_hull_meV_per_atom": 60, "magnetic_order": "antiferromagnetic"}, "notes_on_the_results": {"notes": ["Another cut of this face gives 1.79 J/m², as the mean of its two sides."]}, "run_times": {"this_property": ["The learned potential PET-OMat, first guess at the structure, which DFT may not use (8 atoms): 9 s on 4 vCPUs (Intel Xeon).", "The learned potential PET-OMat, screening and relaxations of candidate slabs, 3 runs (at most 96 atoms): from 23 s (1 face) to 2.7 min (14 faces) on 16 vCPUs, summing to 3.5 min.", "r²SCAN relaxation in a fixed cell, 6 runs (spin-polarised, cell with vacuum): from 18 s (16 atoms, 100 k-points, 4 steps) to 81 s (32 atoms, 42 k-points, 5 steps) on 16 vCPUs (AMD EPYC), summing to 4.9 min.", "r²SCAN single point, 9 runs (spin-polarised): from 11 s (8 atoms, 2,156 k-points) to 94 s (32 atoms, 90 k-points, cell with vacuum) on 16 vCPUs (AMD EPYC), summing to 6.2 min.", "Together these used 3.9 vCPU-hours.", "These runs were for 6 cuts of its faces together."]}}